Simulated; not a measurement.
{"material": "amorphous Nb₆₇La₃₃ oxide", "nominal_atomic_percent": {"La": 10.41, "Nb": 21.14, "O": 68.45}, "how_its_cells_were_made": "The learned potential PET-MAD-S 1.6 cooled 6 melts of about 102 atoms (starting temperature 3300 to 4100 K) at 74 to 89 K/ps, with its pressure corrected to DFT's, to 45% of their starting temperature, and then to 300 K in a few ps. VASP, in r²SCAN+rVV10 without spin, then relaxed each glass's atoms and volume at 0 K. Springs kept the hot anions from pairing. So fast a quench leaves more disorder than a real glass has, and the composition may really crystallise or unmix.", "cell": "Number 2 of 6. One cell's values scatter about the glass's.", "atoms_in_the_cell": {"La": 10, "Nb": 22, "O": 70}, "structure": {"method": "A learned potential's quench, last relaxed in r²SCAN+rVV10 by our DFT code.", "cubic_cell_side_angstrom": 11.357, "positions_angstrom": {"La": [[5.57, 10.36, 8.81], [4.59, 6.58, 5.21], [1.75, 5.43, 2.74], [0.47, 2.69, 6.16], [2.88, 7.49, 10.74], [7.09, 2.95, 9.63], [11.24, 10.2, 0.24], [8.74, 4.77, 6.6], [0.17, 9.83, 4.83], [5.09, 0.64, 1.36]], "Nb": [[9.95, 4.11, 2.61], [6.4, 6.54, 9.75], [0.83, 6.22, 6.25], [1.13, 1.28, 2.84], [2.7, 9.3, 7.48], [9.42, 10.97, 7.86], [11.13, 1.71, 9.39], [8.87, 1.52, 0.82], [6.03, 8.87, 0.92], [6.26, 1.58, 6.62], [3.9, 2.56, 3.96], [4.44, 10.27, 5.0], [3.28, 4.81, 8.48], [2.89, 1.23, 9.35], [5.22, 4.61, 1.55], [7.63, 6.31, 3.61], [7.71, 9.46, 3.55], [9.39, 6.66, 0.62], [11.15, 8.25, 8.22], [2.52, 8.87, 2.43], [9.19, 1.07, 4.54], [0.11, 4.84, 9.4]], "O": [[9.28, 10.52, 3.59], [7.91, 7.13, 10.91], [7.07, 1.72, 0.42], [4.11, 5.03, 6.88], [6.49, 10.02, 10.95], [5.32, 7.33, 0.05], [1.34, 0.77, 10.34], [5.34, 11.14, 6.46], [10.4, 5.79, 10.63], [3.51, 4.75, 1.08], [10.48, 11.17, 9.56], [10.87, 5.66, 2.03], [11.35, 1.13, 1.43], [2.26, 2.08, 4.7], [3.51, 9.1, 9.18], [6.92, 6.04, 5.35], [0.39, 3.31, 10.43], [11.16, 7.78, 6.03], [9.45, 9.04, 8.23], [1.05, 8.2, 3.3], [6.76, 10.43, 2.24], [7.34, 5.22, 8.79], [4.18, 0.65, 10.56], [10.42, 3.72, 8.25], [7.44, 0.88, 5.17], [9.12, 11.12, 0.75], [1.48, 4.73, 7.52], [5.32, 2.89, 2.38], [2.17, 6.31, 4.97], [9.54, 2.61, 5.48], [4.47, 5.98, 9.4], [4.41, 9.6, 1.38], [2.95, 7.16, 1.78], [8.94, 1.94, 2.84], [5.59, 1.54, 8.39], [0.71, 9.81, 7.41], [8.75, 4.76, 4.09], [3.93, 8.76, 3.86], [10.37, 1.31, 7.65], [10.8, 6.34, 8.03], [0.45, 8.36, 9.91], [3.17, 11.29, 8.08], [5.78, 5.89, 2.94], [0.26, 3.32, 3.12], [8.34, 5.6, 1.86], [2.62, 10.33, 5.68], [4.5, 0.37, 3.83], [8.67, 7.79, 4.15], [6.15, 4.57, 11.3], [11.07, 4.95, 5.52], [1.95, 9.3, 0.68], [7.69, 0.13, 8.06], [6.36, 9.39, 4.8], [3.6, 3.12, 9.18], [7.2, 7.98, 2.26], [9.64, 10.88, 6.01], [9.54, 3.49, 0.97], [7.46, 2.92, 7.2], [1.88, 7.52, 7.62], [11.27, 0.9, 4.41], [1.64, 10.8, 2.95], [3.67, 4.38, 3.87], [1.35, 2.06, 8.23], [4.25, 8.66, 6.58], [9.31, 2.01, 10.29], [2.87, 1.9, 2.26], [5.06, 2.51, 5.5], [10.06, 8.24, 1.07], [1.87, 5.57, 9.8], [6.36, 7.97, 8.7]]}}, "density": {"method": "The volume that VASP's r²SCAN+rVV10 gave after the learned potential's quench.", "known_error": "It was 4% from the measured density (root mean square) in 45 oxide glasses and dense films.", "g_per_cm3": 5.16}, "thermal_conductivity": {"method": "Calculated by the harmonic theory of Allen and Feldman, in r²SCAN+rVV10 without spin, by our plane-wave PAW DFT code. That relaxed the cell's atoms again at its volume, to 0.003 eV/Å, and found its force constants by perturbation theory, at 500 eV and Γ. They were interpolated to 4×4×4 wavevectors, with the long-ranged forces of the Born charges. A mode's diffusivity sums its couplings to the others by the heat flux, and we gave that sum's delta function a Gaussian's standard deviation of 1 meV, which is four spacings of the lower half of the modes. The modes have Bose–Einstein statistics, and the structure is frozen at every temperature. Anharmonicity, the long free paths of sound waves, any electrons' heat and a film's interfaces are left out.", "known_error": "It usually reads low, and it failed its check on films. For about 55 bulk oxide glasses at room temperature, it gave a median 0.8 of the measured value, and 0.65 to 1.1 for eight in ten. About a quarter of those were measured as diffusivities, which we multiplied by our own heat capacities. For 19 oxide and nitride films the median was 0.8 too, but that range was 0.5 to 1.6, and it predicted the changes between one laboratory's films no better than assuming none. In–Zn and In–Ga–Zn oxides read 0.45 to 0.75, and no oxide of Hf or Zr could be checked. Other temperatures are nearly unchecked, and the cold values can be much lower still, as Si₃N₄'s was at 100 K.", "at_300_k_w_per_m_k": 0.685, "along_x_y_and_z_at_300_k_w_per_m_k": [0.702, 0.714, 0.639], "by_temperature_w_per_m_k": {"100 K": 0.362, "150 K": 0.486, "200 K": 0.574, "250 K": 0.638, "300 K": 0.685, "400 K": 0.745, "500 K": 0.779, "600 K": 0.8}}, "dielectric_response": {"method": "Perturbation theory in r²SCAN+rVV10 by our DFT code, on a shifted 2×2×2 mesh, with the ions' part from the harmonic modes at Γ. One soft mode can dominate that part in a cell.", "known_error": "These weren't themselves checked against measurements. In 356 oxide cells both constants were a median 2% above those of a method in VASP, whose static constant erred by about 25% against measured oxides. That one was 1.6 to 1.8 times too high for five of nine films with much La or Zr, and only 0.4 to 0.6 of the four highest measured constants, those of Nb₂O₅, SrTa₂O₆, LaLuO₃ and a bismuth borate.", "electronic_dielectric_constant": 4.42, "static_dielectric_constant": 21.7, "mean_born_charges_e": {"La": 4.58, "Nb": 5.72, "O": -2.45}}, "run_times": ["r²SCAN+rVV10 relaxation, perturbation theory with a field and Allen–Feldman sums in our DFT code (102 atoms): 604 s on 16 vCPUs (AMD EPYC)."]}